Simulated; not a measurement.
{"formula": "Rb3NaPu2O9", "space_group": "P-3m1", "property": "band gap", "method": {"name": "HSE06, without phonons or spin–orbit coupling", "program": "dft", "known_error": "We have no test on such magnets, and in our tests on four magnetic dioxides of actinides HSE06 missed the measured gap by 0.3 eV on average."}, "notes": ["Spin–orbit coupling, which is left out, splits a partly filled f shell, and may change this gap markedly.", "The remaining notes are on the crystal's structure and ground state.", "A partly filled 5f shell has several states in r²SCAN, and a calculation can end in one that is up to 0.1 eV per atom above the lowest, with another gap and another ranking of the magnetic orders.", "r²SCAN puts the filled 5f levels of plutonium too high and the empty ones too low, so the real gap may be much wider than r²SCAN's, as it was by 1.5 to 2 eV in our tests of three dioxides.", "r²SCAN can choose the wrong magnetic order, or give one to a crystal that really has none."], "caution": "The crystal's structure or ground state is in some doubt; see the notes after the results.", "values": {"band_gap_eV": 2.8, "gap_type": "direct", "valence_top_at": "A", "conduction_bottom_at": "A", "least_direct_gap_eV": 2.8, "band_gap_with_spin_orbit_eV": null}, "structure": {"cell": {"a": 6.078, "c": 7.519}, "sites": [["Rb", "1a", 0, 0, 0], ["Rb", "2d", "1/3", "2/3", 0.3487], ["Na", "1b", 0, 0, 0.5], ["Pu", "2d", "1/3", "2/3", 0.8411], ["O", "3e", 0.5, 0, 0], ["O", "6i", 0.1846, 0.8154, 0.6949]], "relaxed_in": "r²SCAN", "starting_structure": "a calculated one from the Alexandria database"}, "ground_state": {"method": "r²SCAN", "program": "dft", "energy_above_hull_meV_per_atom": 48, "band_gap_eV": 1.67, "band_gap_with_spin_orbit_eV": 1.22, "magnetic_order": "antiferromagnetic"}, "notes_on_the_results": {"notes": ["The valence bands are as high at K, to within 0.01 eV.", "HSE06 with spin–orbit coupling isn't set up here for magnets. The change that the coupling makes in r²SCAN would leave a gap of 2.36 eV, but what it does to this partly filled shell there needn't hold in HSE06.", "The remaining notes are on the crystal's structure and ground state.", "The ground state's moments on plutonium are the spins alone, without the orbital moments that spin–orbit coupling brings. The real moments on plutonium, and their order, may be quite different, or they may vanish."]}, "run_times": {"this_property": ["HSE06 single point with band energies (15 atoms, 36 k-points, bands at 3 k-points, spin-polarised): 3.4 min on 16 vCPUs (Intel Xeon).", "PBEsol+U single point, 2 runs (15 atoms, 18 k-points, spin-polarised): 16 to 34 s each on 4 vCPUs (Intel Xeon).", "PBEsol+U search for the lowest filling of the orbitals (15 atoms, 18 k-points, spin-polarised, light settings): 26 s on 4 vCPUs (Intel Xeon).", "HSE06 single point (15 atoms, 36 k-points, spin-polarised): 93 s on 16 vCPUs (Intel Xeon).", "Together these used 84 vCPU-minutes."]}}